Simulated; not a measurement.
{"formula": "TlF4", "space_group": "C2/m", "property": "effective masses", "method": {"name": "r²SCAN+rVV10 without spin–orbit coupling or phonons, as the bare bands' conductivity masses, averaged over each edge's carriers at 300 K", "program": "The DFT code and BoltzTraP2 26.3.1", "known_error": "We have no test on bands as narrow as its holes', whose masses depend strongly on the functional, and whose real carriers often hop as small polarons, while in our tests the electrons' masses of 12 semiconductors were 8% off HSE06's."}, "notes": ["The layers lie in the ab plane.", "A carrier's mass is the harmonic mean over directions.", "The distance to the next band is the least at one k-point, among the states within 0.1 eV of the edge.", "Coordinates of k are in the reciprocal axes of the conventional cell.", "The remaining notes are on the crystal's structure and ground state.", "The gap of a halide in r²SCAN+rVV10 is typically 25 to 35% too narrow, by our tests."], "structure": {"cell": {"a": 6.077, "b": 10.423, "c": 5.036, "beta": 104.76}, "sites": [["Tl", "4g", 0, 0.1692, 0], ["F", "4i", 0.1205, 0, 0.8187], ["F", "4i", 0.4113, 0, 0.5669], ["F", "8j", 0.1702, 0.2789, 0.7402]], "relaxed_in": "r²SCAN+rVV10", "starting_structure": "a calculated one from the Open Quantum Materials Database"}, "values": {"electron_mass_mₑ": 0.74, "electron_masses_by_direction_mₑ": {"at 15° from c": 1.1, "across that direction": 0.64}, "electron_mass_within_layers_mₑ": 0.67, "electron_density_of_states_mass_mₑ": 0.74, "effective_density_of_conduction_states_at_300_K_per_cm3": 1.6e+19, "conduction_bottom_at": "Γ", "distance_to_the_next_conduction_band_eV": 1.49, "hole_mass_mₑ": 9.1, "hole_masses_by_direction_mₑ": {"at 11° from [101]": 5.9, "along [10−1]": 10, "along b": 16}, "hole_mass_within_layers_mₑ": 11, "hole_density_of_states_mass_mₑ": 14, "effective_density_of_valence_states_at_300_K_per_cm3": 1.3e+21, "valence_top_at": "zone-boundary point k = (0, 1, 0.5)", "distance_to_the_next_valence_band_eV": 0.0}, "ground_state": {"method": "r²SCAN+rVV10", "program": "dft", "energy_above_hull_meV_per_atom": 127, "magnetic_order": "none"}, "run_times": {"this_property": ["r²SCAN+rVV10 single point with band energies, 5 runs (10 atoms, 80 k-points): from 4 s (bands at 171 k-points) to 11 s (bands at 320 k-points) on 16 vCPUs, summing to 36 s.", "BoltzTraP2, band interpolation and Boltzmann transport (10 atoms, 7 bands, 533 irreducible k-points): 13 s on 4 vCPUs (Intel Xeon).", "Together these used 10 vCPU-minutes."]}}